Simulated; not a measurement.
{"formula": "InSb", "space_group": "F-43m", "property": "a dopant's or impurity's charge states, levels and formation energy", "of": {"defect": "Ag on In's site"}, "series": ["Guests on In's site in InSb (F-43m)", "Ag on In's site in different crystals"], "results": {"r²SCAN+rVV10": {"method": {"name": "r²SCAN+rVV10 supercell at one k-point, searched from several starting structures in PBEsol, corrected for its size, and set against HSE06's band edges, with the energies of the states that are stable or nearly so from a larger supercell of 128 atoms at four k-points", "program": "VASP 6.6.1 for the supercells and the alignment of the band edges, and our DFT code for the host's permittivities, gap in HSE06 and competing phases, with our own scripts for the search, the relaxations and the size correction", "known_error": "As it's run here, against 33 measured levels of 4d and 5d metals on a site (21 in Si or Ge), this method was 0.18 eV off on average, or 14% of the gap (35% at worst), and mostly too high, where guessing mid-gap is 26% off. Any that it didn't find in the gap (5) count as at its edge. That passed our mark. For impurities of all sorts it missed our pass mark in Ge, since it lacked over a fifth of the levels and it often mistook the change from one guest to another: 29 levels were 24% of the gap off on average, and mostly too high. The tests of the method as it's run here weren't blind: the calculation, and our rules for which values count, were refined after results on those cases had been seen, though nothing was fitted to them. Formation energies were checked only for 8 interstitial 3d metals in Si, and were 0.43 eV (16%) from measured ones on average, and mostly too low.", "formation_energies": "They are VASP's, all raised by 0.03 eV, which is our DFT code's difference from it on single points at a charge of −1, each with its own elements. That is because VASP's PAW files here are lighter."}, "values": {"host_band_gap_in_HSE06_eV": 0.36, "stable_charges": [0, -1, -2], "further_charges_may_be_stable": true, "transition_levels": [{"charges": "0/-1", "above_valence_band_eV": 0.12, "below_conduction_band_eV": 0.24, "kind": "probably a shallow acceptor"}, {"charges": "-1/-2", "above_valence_band_eV": 0.3, "below_conduction_band_eV": 0.06}], "formation_energy_with_fermi_level_at_valence_band_top_eV": {"0": 1.55, "-1": 1.67, "-2": 1.97}, "formation_energy_with_fermi_level_in_mid_gap_eV": 1.49, "growth_for_these_energies": {"favours_the_defect": "most", "chemical_potentials_from_elements_at_0_K_eV": {"Ag": 0.0, "In": -0.41}, "in_equilibrium_with": ["elemental Ag", "elemental Sb"]}, "unpaired_electrons": {"0": 0, "-1": 1, "-2": 0}}, "bader_charges": {"method": "Bader's partition of r²SCAN+rVV10's density in our DFT code, on VASP's structures and spins, in units of e. They are usually much smaller than formal charges.", "by_the_cell's_charge": {"0": {"guest": -0.12, "atom_that_it_replaces": 0.53, "nearest_neighbours": [{"element": "Sb", "count": 4, "mean_charge": -0.36, "in_the_perfect_crystal": -0.53}]}, "−1": {"guest": -0.12, "atom_that_it_replaces": 0.53, "nearest_neighbours": [{"element": "Sb", "count": 4, "mean_charge": -0.39, "in_the_perfect_crystal": -0.53}]}, "−2": {"guest": -0.13, "atom_that_it_replaces": 0.53, "nearest_neighbours": [{"element": "Sb", "count": 4, "mean_charge": -0.42, "in_the_perfect_crystal": -0.53}]}}}, "second_code": {"method": "Our DFT code repeated the stable states in r²SCAN+rVV10 as single points on VASP's structures and spins, with its own PAW files and its own energies of the elements. It then searched each for a lower electronic state, with the spin free and the atoms held. The structures, the band edges, any change in a larger supercell and any hydrogen-like estimate are taken from the first calculation, so those aren't checked.", "levels_above_valence_band": {"(0/−1)": {"VASP_eV": 0.12, "dft_eV": 0.11, "difference_as_percent_of_the_gap": -1.4}, "(−1/−2)": {"VASP_eV": 0.3, "dft_eV": 0.29, "difference_as_percent_of_the_gap": -0.8}}, "formation_energy_from_the_elements_in_mid_gap": {"VASP_eV": 1.87, "dft_eV": 1.9, "difference_as_percent": 1.8}, "search_by_charge": {"0": "It found no state more than 0.05 eV lower.", "−1": "It found no state more than 0.05 eV lower.", "−2": "It found no state more than 0.05 eV lower."}}}, "HSE06": {"method": {"name": "HSE06 supercell at one k-point, with the atoms relaxed from where r²SCAN+rVV10 left them after a search in PBEsol, and corrected for its size, with r²SCAN+rVV10's changes of energy in a larger supercell of 128 atoms at four k-points", "program": "Our DFT code, after the semilocal runs in VASP 6.6.1, with our own scripts for the search, the relaxations and the size correction", "known_error": "As it's run here, against 33 measured levels of 4d and 5d metals on a site (21 in Si or Ge), this method was 0.12 eV off on average, or 10% of the gap (32% at worst), and mostly too high, where guessing mid-gap is 26% off. Any that it didn't find in the gap (6) count as at its edge. That passed our mark. For impurities of all sorts it missed our pass mark in Ge, since it lacked over a fifth of the levels and it often mistook the change from one guest to another: 30 levels were 24% of the gap off on average, and mostly too high. The tests of the method as it's run here weren't blind: the calculation, and our rules for which values count, were refined after results on those cases had been seen, though nothing was fitted to them."}, "values": {"host_band_gap_eV": 0.36, "stable_charges": [0, -1, -2], "further_charges_may_be_stable": true, "transition_levels": [{"charges": "0/-1", "above_valence_band_eV": null, "below_conduction_band_eV": null}, {"charges": "-1/-2", "above_valence_band_eV": null, "below_conduction_band_eV": null}]}}, "DD-RSH-CAM": {"method": {"name": "DD-RSH-CAM supercell at one k-point, with the atoms relaxed from where r²SCAN+rVV10 left them after a search in PBEsol, and corrected for its size, with r²SCAN+rVV10's changes of energy in a larger supercell of 128 atoms at four k-points", "program": "Our DFT code, after the semilocal runs in VASP 6.6.1, with our own scripts for the search, the relaxations and the size correction", "known_error": "As it's run here, against 31 measured levels of 4d and 5d metals on a site (21 in Si or Ge), this method was 0.17 eV off on average, or 13% of the gap (32% at worst), and mostly too high, where guessing mid-gap is 25% off. Any that it didn't find in the gap (6) count as at its edge. That passed our mark. It gave no value for 2 more. For impurities of all sorts it missed our pass mark in Ge, since it lacked over a fifth of the levels and it often mistook the change from one guest to another: 30 levels were 23% of the gap off on average, and mostly too high. The tests of the method as it's run here weren't blind: the calculation, and our rules for which values count, were refined after results on those cases had been seen, though nothing was fitted to them."}, "values": {"host_band_gap_eV": 0.44, "stable_charges": [0, -1, -2], "further_charges_may_be_stable": true, "transition_levels": [{"charges": "0/-1", "above_valence_band_eV": null, "below_conduction_band_eV": null}, {"charges": "-1/-2", "above_valence_band_eV": null, "below_conduction_band_eV": null}]}}}, "agreement": "The functionals r²SCAN+rVV10, HSE06 and DD-RSH-CAM agree that this defect can turn negative (an acceptor level), and that it is stable at a charge of 0, −1 and −2. A level counts here however deep it is, and needn't dope the crystal. Further charges may be stable in each. No level has a value in two of them. Levels that aren't settled in HSE06 and DD-RSH-CAM are left out of this comparison, and may differ more. These results aren't independent: the hybrids start from r²SCAN+rVV10's structures and spins, or from each other's, and try no other charge, and r²SCAN+rVV10 takes HSE06's band edges.", "formation_energy_from_the_elements_in_mid_gap": {"about": "The guest comes from its element at 0 K, and any atom that it replaces returns to its own, so no compound limits their chemical potentials. The Fermi level is in the middle of HSE06's gap, and each method has its own lowest charge there. The elements have r²SCAN's structures and magnetic orders in each method, but for weak moments and moves worth under 0.05 eV, and any change that r²SCAN found in a larger supercell is added in each. Unless it's noted otherwise, the r²SCAN and rev-vdW-DF2 values are VASP's, shifted by our DFT code's difference from it on single points in r²SCAN. The HSE06 value comes from the same code and supercells as its levels, with no dispersion forces. The rev-vdW-DF2 value comes from single points in VASP on r²SCAN's structures and spins, at each charge within 0.5 eV of the lowest in r²SCAN. HSE06's and rev-vdW-DF2's formation energies haven't been checked against measurements.", "r²SCAN+rVV10": {"program": "VASP, shifted towards our DFT code", "charge": -1, "energy_eV": 1.9}, "HSE06": {"no_value": "It isn't settled in this method."}, "rev-vdW-DF2": {"program": "VASP, shifted towards our DFT code", "charge": -1, "energy_eV": 1.54}, "agreement": {"on_the_sign": "they agree", "spread_eV": 0.36, "spread_as_percent_of_the_mean_size": 21}}, "explaining_quantities": {"about": "These are for the first supercell, and the charges that came out stable, except those whose energy is only an estimate. Each functional relaxes from the last one's structure, and stops once it's predicted to gain under 8 meV more (16 in r²SCAN, after its first step), so distances may be a few hundredths of an Å off its own minimum, or still the last one's. One k-point can split bonds that should be equal, by as much as 6% for a soft centre in a narrow gap, and so a splitting of that size doesn't show a real distortion. A guest's move off its site may be false too. Orbitals are Kohn–Sham ones at the supercell's one k-point, which misses the band edges, and count from that functional's own valence-band top with no correction for the cell's charge, so they aren't transition levels. The nearest atoms needn't all be bonded.", "host_band_edges_on_r²SCAN+rVV10's_structure_with_the_mean_potentials_aligned": {"r²SCAN+rVV10": {"valence_band_top_eV": 0.0, "conduction_band_bottom_eV": 0.11}, "HSE06": {"valence_band_top_eV": -0.2, "conduction_band_bottom_eV": 0.16}}, "host_static_permittivity_in_HSE06_principal_values": [16.0, 16.0, 16.0], "r²SCAN+rVV10": {"moments_and_shares": "within VASP's atomic spheres", "nearest_atoms_of_the_replaced_atom_Å": {"Sb": [2.82, 2.82, 2.82, 2.82]}, "by_charge": {"0": {"nearest_atoms_Å": {"Sb": [2.68, 2.68, 2.71, 2.71]}, "guest_off_its_site_Å": 0.08, "largest_move_of_a_host_atom_Å": 0.21, "the_cell's_moment_μB": 0, "highest_filled_orbital": {"eV": -0.24, "percent_on_the_guest": 13}, "lowest_empty_orbital": {"eV": 0.15, "percent_on_the_guest": 8}}, "-1": {"nearest_atoms_Å": {"Sb": [2.68, 2.68, 2.71, 2.71]}, "guest_off_its_site_Å": 0.05, "largest_move_of_a_host_atom_Å": 0.18, "the_cell's_moment_μB": 1, "moment_on_the_guest_μB": 0.05, "highest_filled_orbital": {"eV": 0.07, "percent_on_the_guest": 8}, "lowest_empty_orbital": {"eV": 0.21, "percent_on_the_guest": 11}}, "-2": {"nearest_atoms_Å": {"Sb": [2.68, 2.68, 2.69, 2.69]}, "guest_off_its_site_Å": 0.04, "largest_move_of_a_host_atom_Å": 0.17, "the_cell's_moment_μB": 0, "highest_filled_orbital": {"eV": 0.16, "percent_on_the_guest": 11}, "lowest_empty_orbital": {"eV": 1.27, "percent_on_the_guest": 1}}}}, "HSE06": {"moments_and_shares": "Hirshfeld's and Voronoi's, in our DFT code", "nearest_atoms_of_the_replaced_atom_Å": {"Sb": [2.82, 2.82, 2.82, 2.82]}, "by_charge": {"0": {"is_settled": false, "nearest_atoms_Å": {"Sb": [2.69, 2.69, 2.73, 2.73]}, "guest_off_its_site_Å": 0.07, "largest_move_of_a_host_atom_Å": 0.19, "the_cell's_moment_μB": 0, "highest_filled_orbital": {"eV": -0.3, "percent_on_the_guest": 9}, "lowest_empty_orbital": {"eV": 0.24, "percent_on_the_guest": 6}}, "-1": {"is_settled": false, "nearest_atoms_Å": {"Sb": [2.7, 2.7, 2.73, 2.73]}, "guest_off_its_site_Å": 0.05, "largest_move_of_a_host_atom_Å": 0.16, "the_cell's_moment_μB": 1, "moment_on_the_guest_μB": 0.08, "highest_filled_orbital": {"eV": 0.0, "percent_on_the_guest": 4}, "lowest_empty_orbital": {"eV": 0.34, "percent_on_the_guest": 9}}, "-2": {"is_settled": false, "nearest_atoms_Å": {"Sb": [2.69, 2.7, 2.71, 2.71]}, "guest_off_its_site_Å": 0.04, "largest_move_of_a_host_atom_Å": 0.16, "the_cell's_moment_μB": 0, "highest_filled_orbital": {"eV": 0.09, "percent_on_the_guest": 7}, "lowest_empty_orbital": {"eV": 1.62, "percent_on_the_guest": 0}}}}, "DD-RSH-CAM": {"moments_and_shares": "Hirshfeld's and Voronoi's, in our DFT code", "nearest_atoms_of_the_replaced_atom_Å": {"Sb": [2.82, 2.82, 2.82, 2.82]}, "by_charge": {"0": {"is_settled": false, "nearest_atoms_Å": {"Sb": [2.69, 2.69, 2.73, 2.73]}, "guest_off_its_site_Å": 0.08, "largest_move_of_a_host_atom_Å": 0.2, "the_cell's_moment_μB": 0, "highest_filled_orbital": {"eV": -0.28, "percent_on_the_guest": 8}, "lowest_empty_orbital": {"eV": 0.32, "percent_on_the_guest": 5}}, "-1": {"is_settled": false, "nearest_atoms_Å": {"Sb": [2.7, 2.7, 2.73, 2.73]}, "guest_off_its_site_Å": 0.06, "largest_move_of_a_host_atom_Å": 0.16, "the_cell's_moment_μB": 1, "moment_on_the_guest_μB": 0.07, "highest_filled_orbital": {"eV": 0.02, "percent_on_the_guest": 4}, "lowest_empty_orbital": {"eV": 0.4, "percent_on_the_guest": 7}}, "-2": {"is_settled": false, "nearest_atoms_Å": {"Sb": [2.69, 2.7, 2.71, 2.71]}, "guest_off_its_site_Å": 0.04, "largest_move_of_a_host_atom_Å": 0.16, "the_cell's_moment_μB": 0, "highest_filled_orbital": {"eV": 0.1, "percent_on_the_guest": 6}, "lowest_empty_orbital": {"eV": 1.63, "percent_on_the_guest": 0}}}}}, "structure": {"host": {"relaxed_in": "r²SCAN+rVV10", "relaxed_by": "our DFT code", "cell": {"a": 6.521}, "sites": [["In", "4a", 0, 0, 0], ["Sb", "4c", 0.25, 0.25, 0.25]], "starting_structure": "a measured one from the Crystallography Open Database"}, "defect_in_r²SCAN+rVV10": {"supercell_vectors_Å": [[9.781, 0.0, -9.781], [0.0, 9.781, -9.781], [9.781, 9.781, 0.0]], "the_16_nearest_atoms_from_the_guest_by_charge_Å": {"0": [["Sb", -1.51, 1.61, -1.52], ["Sb", 1.53, 1.58, 1.53], ["Sb", -1.54, -1.56, 1.6], ["Sb", 1.6, -1.55, -1.55], ["In", 0.05, -3.17, -3.23], ["In", -3.23, -3.18, 0.05], ["In", -3.2, 0.16, -3.21], ["In", -3.19, 0.08, 3.24], ["In", 3.24, 0.09, -3.19], ["In", 3.27, -3.17, 0.0], ["In", 0.0, -3.17, 3.28], ["In", 3.23, 0.15, 3.23], ["In", -3.2, 3.33, -0.04], ["In", -0.04, 3.33, -3.2], ["In", 3.23, 3.3, 0.08], ["In", 0.08, 3.31, 3.23]], "-1": [["Sb", 1.53, 1.58, 1.53], ["Sb", -1.52, 1.6, -1.52], ["Sb", -1.57, -1.54, 1.58], ["Sb", 1.58, -1.54, -1.57], ["In", -3.2, 0.13, -3.21], ["In", -3.24, -3.18, 0.05], ["In", 0.06, -3.19, -3.24], ["In", 3.25, -3.19, -0.04], ["In", 3.21, 0.13, 3.22], ["In", -0.05, -3.19, 3.25], ["In", 3.24, 0.04, -3.23], ["In", -3.23, 0.04, 3.23], ["In", 0.05, 3.28, 3.21], ["In", 3.22, 3.28, 0.06], ["In", -0.05, 3.29, -3.22], ["In", -3.22, 3.29, -0.05]], "-2": [["Sb", 1.53, 1.58, 1.53], ["Sb", -1.53, 1.59, -1.53], ["Sb", -1.57, -1.51, 1.58], ["Sb", 1.58, -1.51, -1.57], ["In", -3.22, -3.19, 0.08], ["In", -3.21, 0.1, -3.21], ["In", 0.09, -3.2, -3.22], ["In", -0.07, -3.19, 3.24], ["In", 3.23, -3.19, -0.06], ["In", 3.21, 0.11, 3.21], ["In", -0.05, 3.25, -3.22], ["In", 0.05, 3.25, 3.22], ["In", 3.22, 3.25, 0.06], ["In", -3.22, 3.26, -0.05], ["In", 3.25, -0.02, -3.24], ["In", -3.24, -0.02, 3.24]]}}}, "notes": {"on all the methods": ["Charges from 0 to −4 were calculated, in a supercell of 54 atoms whose images lie 13.8 Å apart. There, at one mean-value k-point, away from Γ, VASP relaxed 27 defect structures with PBEsol, and then, with r²SCAN+rVV10, the best at each charge that the defect held. A relaxation stops, often at its first step in the second functional, once it is predicted to gain under 4 meV more in the first or 8 meV in the second (16 after its first step), and that gain is counted. One that runs out of steps may have up to 50 meV left. The size correction (after Kumagai and Oba) uses a static permittivity of 16.0, from our DFT code's perturbation theory with HSE06. That permittivity may not be converged. Of the structures in PBEsol, 12 began from random distortions, at charges of 0, −1 and −2. Where PBEsol left other forms near the best there, the lowest few were relaxed in r²SCAN+rVV10 too. That stage found no clearly lower state that is counted.", "Only the nearest neighbours are listed, so longer bonds may be left out.", "Every value leaves out spin–orbit coupling.", "The host was relaxed with its symmetry kept. On a coarser k-mesh that both codes took, VASP's gap with the supercell's PAW files differs from our DFT code's in HSE06 by +0.021 eV (+5.8%), and in DD-RSH-CAM by +0.098 eV (+22.5%). The conduction-band bottom is set by our DFT code's gap, so depths below it from VASP's cells would change by as much against VASP's own.", "DD-RSH-CAM's share of exact exchange comes from the electronic permittivity in HSE06, since r²SCAN nearly closes the gap, and wasn't made self-consistent. Fitted to the screening in the random-phase approximation on r²SCAN's bands, its inverse range is 1.12 Å⁻¹.", "Spin–orbit coupling closes the host's gap in r²SCAN, or nearly does, and may invert its bands, so that gap's change may understate how far the edges move.", "The search can still miss a lower structure. In 91 settled defects of a random sample, twelve further random starting structures at each charge that they held lowered the least energy at some Fermi level by over 0.1 eV in 11, in r²SCAN's first supercell. The median of those falls was 0.4 eV (17% of the gap), and the largest 1.9 eV. Counting unstable charges too, 27 of 424 states fell by over 0.1 eV. This record's values include no such further random structures.", "To scale any error here, 0.1 eV is 28% of this crystal's gap in HSE06. The tests and other runs of ours that the methods' notes cite mostly used earlier builds of the programs."], "on r²SCAN+rVV10": ["Aligned by the mean electrostatic potential, HSE06's valence-band top lies 0.20 eV below r²SCAN+rVV10's, and its conduction-band bottom 0.05 eV above r²SCAN+rVV10's, whose gap is 0.11 eV with the supercell's settings. Spin–orbit coupling is left out, and may narrow that gap by up to a few tenths of an eV. Unless it is said below, a deep level stays put while those edges move, so its depth changes by that edge's shift.", "With r²SCAN+rVV10, VASP also relaxed the states that are stable or nearly so in a larger supercell, of 128 atoms whose images lie 18.4 Å apart, and corrected them likewise. That changed their energies by +0.12 eV at 0, +0.07 eV at −1 and −0.02 eV at −2. In that cell they and the perfect crystal were last relaxed with four k-points in place of one, which by itself changed their energies by up to 0.01 eV, except that a state with a trapped or a widely spread carrier kept one, and takes that change from a state without it. The results include those changes, while the structures are the first cell's. Any other charge takes the change of the nearest one that was repeated. Counting from the valence-band top, the first cell alone gave (0/−1) at 0.17 eV.", "At a charge of 0 and −1 the hole has a wide orbital made of the band's own states, so that hole's energy is counted from the valence-band top, and moves with it from r²SCAN to HSE06.", "At a charge of −2, it has 4 Sb at 2.69 Å, where In had 4 Sb at 2.82 Å. At a charge of −1, with one unpaired electron and 44% of the atoms' spin on three Sb and one Ag, it has 4 Sb at 2.68 to 2.71 Å, where In had 4 Sb at 2.82 Å. At a charge of 0, it has 4 Sb at 2.68 to 2.71 Å, where In had 4 Sb at 2.82 Å.", "Where Ag has a partly filled d or f shell, its levels are less sure, since r²SCAN misplaces such a shell. No run was made at a positive charge, since the search stops where PBEsol shows no level of the defect's own for more holes, so such a state isn't ruled out. That near the conduction-band bottom, and at so high a charge, (−1/−2) may not lie in the gap at all, given the error of the correction for the cell's size.", "The level (0/−1) is probably shallow, since nearly all of its depth is the correction for the cell's size. The charge −1 is stable by only 0.09 eV, which is within this method's error, so it may not be stable at all.", "The chemical potentials rest on energies at 0 K in r²SCAN+rVV10, by our DFT code, of the elements, the host and any competing phases, each relaxed within its symmetry and searched for lower magnetic states in small cells. Those phases were picked from lists of known and predicted crystals by earlier calculations and learned potentials' estimates, so one may have been missed. Unmeasured cells that seem to be only the host with a little of the guest weren't counted."], "on HSE06": ["Our DFT code then relaxed the perfect cell and four of the defect's structures in HSE06, on the same lattice but without dispersion forces. The perfect cell's atoms hardly moved. The valence-band top is the perfect cell's highest level, moved by HSE06's step from its k-point to the true top, and the gap of 0.4 eV is HSE06's by our DFT code. Spin–orbit coupling is left out, and may narrow that gap by up to a few tenths of an eV.", "A carrier is widely spread in the hybrid. In so small a cell such a hole's exchange with itself and the size correction tend to make its level too deep, and it may really be shallow. Such an electron's level is less sure, and for interstitial 3d metals in Si has come out too shallow. The levels beside a charge of −1 aren't settled.", "At each structure's end our DFT code searched for a lower electronic state, with the net spin free. The atoms were held in that search, so it can miss a state that is lower only once they have moved. For the states that count it found none more than 0.03 eV lower.", "With r²SCAN+rVV10, VASP also relaxed the states that are stable or nearly so in a larger supercell, of 128 atoms whose images lie 18.4 Å apart, and corrected them likewise. That changed their energies by +0.12 eV at 0, +0.07 eV at −1 and −0.02 eV at −2. In that cell they and the perfect crystal were last relaxed with four k-points in place of one, which by itself changed their energies by up to 0.01 eV, except that a state with a trapped or a widely spread carrier kept one, and takes that change from a state without it. HSE06 wasn't run in that cell, and its energies at those charges are given the same changes. Any other charge takes the change of the nearest one that was repeated.", "As the Fermi level rises through the gap, the defect's charge goes from 0 to −1, then −2. (0/−1) isn't settled, and came out 0.13 eV above the valence-band top and 0.23 eV below the conduction-band bottom. (−1/−2) isn't settled, and came out 0.33 eV above the valence-band top and 0.03 eV below the conduction-band bottom. No positive state was found to be stable in the gap.", "Counting from the valence-band top, the study from r²SCAN+rVV10's energies, in the same gap, has (0/−1) at 0.12 eV; (−1/−2) at 0.30 eV.", "At a charge of −2, it has 4 Sb at 2.70 Å, where In had 4 Sb at 2.82 Å. At a charge of −1, with one unpaired electron and 49% of the atoms' spin on three Sb and one Ag, it has 4 Sb at 2.70 to 2.73 Å, where In had 4 Sb at 2.82 Å. At a charge of 0, it has 4 Sb at 2.69 to 2.73 Å, where In had 4 Sb at 2.82 Å.", "The defect's own relaxation in HSE06 gained 0.01 eV at 0, 0.01 eV at −1 and 0.01 eV at −2. At a charge of 0 and −1 a carrier has a wide orbital, which in so small a cell gains up to 0.07 eV too much by exchange with itself, so it may be bound that much less.", "Where Ag has a partly filled d or f shell, its levels are less sure, since its starting structures and spins come from semilocal functionals, and a hybrid too can misplace such a shell. No run was made at a positive charge, since the search stops where PBEsol shows no level of the defect's own for more holes, so such a state isn't ruled out. That near the conduction-band bottom, and at so high a charge, (−1/−2) may not lie in the gap at all, given the error of the correction for the cell's size."], "on DD-RSH-CAM": ["Our DFT code then relaxed the perfect cell and four of the defect's structures in DD-RSH-CAM, on the same lattice but without dispersion forces. The perfect cell's atoms hardly moved. The valence-band top is the perfect cell's highest level, moved by DD-RSH-CAM's step from its k-point to the true top, and the gap of 0.4 eV is DD-RSH-CAM's by our DFT code. Spin–orbit coupling is left out, and may narrow that gap by up to a few tenths of an eV. DD-RSH-CAM's share of exact exchange falls from 100% at short range to 7% at long range, which is the inverse of the crystal's electronic permittivity, and is half way between at 0.4 Å.", "A carrier is widely spread in the hybrid. In so small a cell such a hole's exchange with itself and the size correction tend to make its level too deep, and it may really be shallow. Such an electron's level is less sure, and for interstitial 3d metals in Si has come out too shallow. The levels beside a charge of −1 aren't settled.", "At each structure's end our DFT code searched for a lower electronic state, with the net spin free. The atoms were held in that search, so it can miss a state that is lower only once they have moved. For the states that count it found none more than 0.03 eV lower.", "With r²SCAN+rVV10, VASP also relaxed the states that are stable or nearly so in a larger supercell, of 128 atoms whose images lie 18.4 Å apart, and corrected them likewise. That changed their energies by +0.12 eV at 0, +0.07 eV at −1 and −0.02 eV at −2. In that cell they and the perfect crystal were last relaxed with four k-points in place of one, which by itself changed their energies by up to 0.01 eV, except that a state with a trapped or a widely spread carrier kept one, and takes that change from a state without it. DD-RSH-CAM wasn't run in that cell, and its energies at those charges are given the same changes. Any other charge takes the change of the nearest one that was repeated.", "As the Fermi level rises through the gap, the defect's charge goes from 0 to −1, then −2. (0/−1) isn't settled, and came out 0.18 eV above the valence-band top and 0.26 eV below the conduction-band bottom. (−1/−2) isn't settled, and came out 0.37 eV above the valence-band top and 0.07 eV below the conduction-band bottom. No positive state was found to be stable in the gap.", "Counting from the valence-band top, the study from r²SCAN+rVV10's energies, in HSE06's gap of 0.4 eV, has (0/−1) at 0.12 eV; (−1/−2) at 0.30 eV. That puts (0/−1) 0.24 eV and (−1/−2) 0.06 eV below HSE06's conduction-band bottom.", "At a charge of −2, it has 4 Sb at 2.70 Å, where In had 4 Sb at 2.82 Å. At a charge of −1, with one unpaired electron and 45% of the atoms' spin on three Sb and one Ag, it has 4 Sb at 2.70 to 2.73 Å, where In had 4 Sb at 2.82 Å. At a charge of 0, it has 4 Sb at 2.69 to 2.73 Å, where In had 4 Sb at 2.82 Å.", "The defect's own relaxation in DD-RSH-CAM gained 0.01 eV at 0, 0.01 eV at −1 and 0.01 eV at −2. At a charge of 0 and −1 a carrier has a wide orbital, which in so small a cell gains up to 0.11 eV too much by exchange with itself, so it may be bound that much less.", "The following capture's numbers are only for information, and aren't settled, since its level isn't. At a charge of 0 the defect can capture an electron from the conduction-band bottom, which frees 0.26 eV. The atoms then move, by 1.5 amu^½ Å in mass-weighted distance, and give 0.03 eV to phonons, so the emission peaks at 0.23 eV. They relax too little within the cell for the phonons' energy to be told from noise, but by a classical estimate the band is 0.09 eV wide at half its height at 300 K. As it came, that energy is 21 meV, for a Huang–Rhys factor of 1.3, which is only for information. The two states' parabolas cross 0.47 eV up, which is the classical barrier to capture without light. Any error in DD-RSH-CAM's gap passes into these energies.", "Where Ag has a partly filled d or f shell, its levels are less sure, since its starting structures and spins come from semilocal functionals, and a hybrid too can misplace such a shell. No run was made at a positive charge, since the search stops where PBEsol shows no level of the defect's own for more holes, so such a state isn't ruled out. That near the conduction-band bottom, and at so high a charge, (−1/−2) may not lie in the gap at all, given the error of the correction for the cell's size."]}, "run_times": ["HSE06 single point, with a search for lower states, in our DFT code (54 atoms): 862 s on 8 vCPUs (Intel Xeon).", "HSE06 relaxation, with a search for lower states, in our DFT code, 5 runs (54 atoms): 262 to 935 s each on 8 vCPUs (AMD EPYC, Intel Xeon).", "HSE06 band edges of the host in our DFT code (2 atoms): 27 s on 16 vCPUs (Intel Xeon).", "DD-RSH-CAM single point, with a search for lower states, in our DFT code, 2 runs (54 atoms): 407 to 452 s each on 8 vCPUs (AMD EPYC, Intel Xeon).", "DD-RSH-CAM relaxation, with a search for lower states, in our DFT code, 5 runs (54 atoms): 444 to 3,135 s each on 8 vCPUs (AMD EPYC, Intel Xeon).", "DD-RSH-CAM band edges of the host in our DFT code (2 atoms): 105 s on 16 vCPUs (Intel Xeon).", "HSE06 single point of a reference in our DFT code, 2 runs (1 atoms): 9 to 15 s each on 8 vCPUs (AMD EPYC).", "r²SCAN+rVV10 single point, with a search for lower states, in our DFT code, 4 runs (54 atoms): 52 to 375 s each on 8 vCPUs (AMD EPYC, Intel Xeon).", "r²SCAN+rVV10 single point of a reference in our DFT code, 2 runs (1 atoms): 3 to 4 s each on 8 vCPUs (AMD EPYC)."]}